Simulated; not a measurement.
{"formula": "CaZnPBr", "space_group": "R-3m", "property": "relaxed structure and formation energy", "method": {"name": "r²SCAN+rVV10", "program": "dft", "known_error": "On layered crystals in our tests, it missed measured formation enthalpies by 0.08 eV per atom and volumes by 1.9% on average. Its competing phases and elements may have used any of our builds. Put on one zero, their energies agreed within 0.13 meV per atom in nine of ten, but about one magnetic run in fifty ended in another state."}, "notes": ["The hull is built from a list of measured and predicted phases of these elements, in the same method. Most of those were relaxed by a learned potential and then loosely by DFT, which in a few left the potential's cell as it was.", "Our list of phases has no other structure of this formula, so none was compared.", "The gap in r²SCAN+rVV10 is typically 20 to 30% too narrow, by our tests."], "structure": {"cell": {"a": 4.045, "c": 39.667}, "sites": [["Ca", "6c", 0, 0, 0.0853], ["Zn", "6c", 0, 0, 0.3107], ["P", "6c", 0, 0, 0.3737], ["Br", "6c", 0, 0, 0.2067]], "relaxed_in": "r²SCAN+rVV10", "before_relaxation": {"source": "a calculated one from the Alexandria database", "space_group": "R-3m", "cell": {"a": 4.096, "c": 41.797}, "sites": [["Ca", "6c", 0, 0, 0.0815], ["Zn", "6c", 0, 0, 0.3116], ["P", "6c", 0, 0, 0.3721], ["Br", "6c", 0, 0, 0.2124]]}}, "values": {"formation_energy_eV_per_atom": -1.377, "energy_above_hull_meV_per_atom": 13, "cohesive_energy_eV_per_atom": 3.61, "band_gap_eV": 1.65, "gap_is_direct": true, "least_direct_gap_eV": 1.65, "density_g_per_cm3": 3.84, "volume_Å3_per_atom": 23.42, "magnetic_order": "none", "dimensions_of_bonding": 2, "is_polar": false, "nearest_neighbours_Å": {"Zn–P": 2.44, "Ca–Br": 2.85}, "neighbours": {"Ca": "3 Br at 2.85 Å and 3 P at 2.94 Å [CaBr₃P₃ octahedron]", "Zn": "4 P (3 at 2.44 and 1 at 2.50 Å) and 3 Zn at 2.95 Å [ZnP₄ tetrahedron]", "P": "4 Zn (3 at 2.44 and 1 at 2.50 Å) and 3 Ca at 2.94 Å", "Br": "3 Ca at 2.85 Å"}, "shortest_distances_of_other_pairs_Å": {"Ca–Zn": 3.41}, "lowest_mixture_of_other_formulas": [{"formula": "CaZn2P2", "space_group": "P-3m1", "share_of_atoms": 0.625, "formation_energy_eV_per_atom": -0.844, "structure_is_from": "the Materials Project"}, {"formula": "CaBr2", "space_group": "R-3m", "share_of_atoms": 0.375, "formation_energy_eV_per_atom": -2.298, "structure_is_from": "Alexandria"}], "energy_above_that_mixture_meV_per_atom": 13}, "notes_on_the_results": {"notes": ["DFT reaches this structure both by itself and after a learned potential has taken the relaxation's first steps. No distortion of lower symmetry was looked for, except any that an order of spins or orbitals brings, so the crystal may be unstable against one.", "Through its 3 P and 3 Br, Ca shares edges with 6 Ca and 3 Zn, and corners with 6 Zn. Through its 4 P, Zn shares edges with 3 Ca and 3 Zn, and corners with 6 Ca and 6 Zn (Zn–P–Zn 112°).", "The strongest bonds, judged by their lengths, form layers, and the shortest contact between those is Br–Br at 3.94 Å.", "The formation energy is relative to fcc Ca, hcp Zn, black P (measured enthalpies usually start from red P or else from white P, which lies higher) and solid Br₂.", "The CaBr₂ in the mixture lies 7 meV per atom below a measured form, which is in space group Pnnm (COD 4031227).", "No moments survive from a start with parallel spins.", "The band gap is direct, at Γ. The conduction bands are as low at the zone-boundary point k = (0, 0, 1.5), to within 0.01 eV. Here k is in the reciprocal axes of the conventional cell."]}, "run_times": {"relaxation_and_ground_state": ["The learned potential PET-MAD, first guess at the structure, which DFT may not use (8 atoms): 10 s on 4 vCPUs (AMD EPYC).", "r²SCAN+rVV10 single point, 2 runs (8 atoms, 64 k-points, spin-polarised): 12 s each on 4 vCPUs (Intel Xeon).", "r²SCAN+rVV10 relaxation, 3 runs (8 atoms): from 14 s (49 k-points, 5 steps) to 18 s (64 k-points, 7 steps) on 4 vCPUs (Intel Xeon), summing to 47 s.", "r²SCAN+rVV10 relaxation (8 atoms, 256 k-points, 2 steps): 5 s on 16 vCPUs (Intel Xeon).", "r²SCAN+rVV10 single point with band energies, 2 runs (8 atoms, 64 k-points): 5 s (bands at 6 k-points) and 13 s (bands at 48 k-points) on 4 vCPUs (Intel Xeon).", "Together these used 7.9 vCPU-minutes."]}}